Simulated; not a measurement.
{"formula": "V4CrFe", "space_group": "P4/mmm", "property": "magnetic moments under pressure", "method": {"name": "r²SCAN, from cells of slightly less and more volume with the shape and atoms relaxed, at 0 K", "program": "dft", "known_error": "In our tests of r²SCAN on three strongly magnetic metals, the net moment's fall with pressure was within 12% of the measured one in two of them, but three times too small in YFe₂, and in 29 crystals whose d ln m/d ln V was 1 or more, another meta-GGA found no magnetic order in half, and typically differed by a factor of two in the rest."}, "notes": ["The remaining notes are on the crystal's structure and ground state.", "r²SCAN puts the magnetic metals Cr, Fe and Co too low in energy beside many of their compounds, so one that has been made can seem unstable, most of all where that element is among its competing phases.", "r²SCAN can give a metal moments that are too large, or that the real one lacks, and can choose the wrong order."], "caution": "The crystal's structure or ground state is in some doubt; see the notes after the results.", "structure": {"cell": {"a": 2.927, "c": 8.83}, "sites": [["V", "2g", 0, 0, 0.3371], ["V", "2h", 0.5, 0.5, 0.1621], ["Cr", "1a", 0, 0, 0], ["Fe", "1d", 0.5, 0.5, 0.5]], "relaxed_in": "r²SCAN", "starting_structure": "a calculated one from the Alexandria database"}, "values": {"log_moment_slope_with_log_volume": 8.16, "hydrostatic_bulk_modulus_GPa": 138}, "ground_state": {"method": "r²SCAN", "program": "dft", "energy_above_hull_meV_per_atom": 8, "magnetic_order": "ferrimagnetic", "kind_of_order_is_decided_in_this_method": false}, "notes_on_the_results": {"notes": ["With 2% less and more volume (steps of 0.02 in ln V), and the shape and atoms relaxed, in the same magnetic order, the pressure changes by +2.94 and −2.59 GPa, which is a bulk modulus of 138 GPa. Each 1% of volume changes a by 0.36% and c by 0.27%.", "The integral of the spin density's size, which is 1.05 μB per atom, changes by −17.16% when squeezed and by +15.48% when stretched, so d ln m/d ln V is 8.16. The net moment changes by −0.049 and +0.042 μB per formula unit.", "The remaining notes are on the crystal's structure and ground state.", "Another structure of this formula, one built by analogy with a form of V₄MnFe, in space group C2/m, lies 7 meV per atom below the crystal."]}, "run_times": {"this_property": ["r²SCAN relaxation in a fixed cell, 5 runs (6 atoms, 1,152 k-points, spin-polarised): from 15 s (3 steps) to 36 s (4 steps) on 16 vCPUs (Intel Xeon), summing to 1.8 min."]}}